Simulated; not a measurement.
{"formula": "Pt3Cu4", "space_group": "R3", "property": "Bader charges", "method": {"name": "r²SCAN, with Bader's analysis of the density", "program": "our DFT code", "known_error": "In our tests on over 100 crystals, our DFT code's and VASP's mean charges of an element differed by 0.01 e in the median, and by about 0.3 e at most, in perchlorates, where our DFT code's match a calculation with all the electrons."}, "notes": ["A Bader charge is not an oxidation state: in a salt it's usually smaller, and in an alloy it also counts how the atoms share the space.", "Our own script averages the atoms' charges, and gives any maximum of the density on a bond between two like atoms of a non-metal or metalloid to those atoms.", "Electrons between the atoms, as in an electride, count as an atom's unless the density has a maximum there.", "The values leave out spin–orbit coupling."], "caution": "The crystal's structure or ground state is in some doubt; see the notes after the results.", "structure": {"cell": {"a": 7.019, "c": 6.559}, "sites": [["Pt", "9b", 0.054, 0.8089, 0], ["Cu", "3a", 0, 0, 0.3363], ["Cu", "9b", 0.1456, 0.4327, 0.3318]], "relaxed_in": "r²SCAN", "starting_structure": "a calculated one from the Alexandria database"}, "values": {"mean_charges_e": {"Pt": -0.4, "Cu": 0.3}, "mean_basin_volumes_Å3": {"Pt": 16.8, "Cu": 10.8}}, "ground_state": {"method": "r²SCAN", "program": "our DFT code", "energy_above_hull_meV_per_atom": 56, "magnetic_order": "none"}, "notes_on_the_results": {"notes": ["The remaining notes are on the crystal's structure and ground state.", "Another structure of this formula, one from Alexandria in space group R-3, lies 15 meV per atom below the crystal."]}, "run_times": {"this_property": ["Our DFT code, r²SCAN single point with Bader charges (7 atoms, 1,152 k-points): 2.2 min on 4 vCPUs (Intel Xeon)."]}}